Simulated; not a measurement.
{"material": "amorphous Al₂Hf₂O₇ on AlGaAs₂", "family": "amorphous insulators on silicon, germanium and other cubic channels", "design": {"channel": "AlGaAs2", "host": "Hf", "guest": "Al", "share": 0.5, "nitrogen": 0}, "what": "one periodic stack of amorphous Al₂Hf₂O₇ and AlGaAs₂(001), with two interfaces", "formula": "Al50Ga24Hf26As40O103", "method": "A stack is periodic, with two abrupt interfaces on AlGaAs₂(001), and has no native oxide, interlayer, hydrogen or fixed charge. Both of the channel's faces end in Al and Ga. The insulator has just enough extra anions to take the electrons of the faces' cut bonds. The channel is an unstrained, ordered cell of eight atoms, and not a random alloy. The insulator was melted and quenched between the faces by the learned potential PET-MAD, with every mass set to 25 u, under restraints that keep the channel whole, its back bonds free of anions, the anions apart and the film unpolarised. Then r²SCAN relaxed it for up to about eight steps at one k-point, with the channel's inner planes held, and lined up the two sides by the potentials at their atoms. The insulator's edges are medians over 6 cells of the glass alone, which PET-MAD quenched and r²SCAN relaxed. They are from PBE0 with 1/ε∞ of exact exchange, in one snapshot of PET-MAD's zero-point and 300 K vibrations. The channel's edges are HSE06's at r²SCAN's lattice, with the valence edge raised as spin–orbit coupling raises r²SCAN's. The code is our DFT code, but for the channel's lattice and spin–orbit shift and the glass's ε∞, which are VASP's.", "check_against_measurements": {"summary": "This method failed its check, against internal photoemission from one group on 12 channels and photoemission from seven groups on silicon. Between channels, a change in the insulator's conduction edge over the channel's valence edge was 0.68 eV off (root mean square), where 0.5 was allowed and predicting no change gives 0.70. A change of insulator was 0.69 eV off for electrons, against 0.64, and 0.87 for holes, against 0.92. Without silica, both were about twice as far off as predicting no change. Against internal photoemission, the conduction edges of insulators other than silica lay 0.5 eV too low on silicon, on average, and 0.5 eV too high on germanium. Barriers for holes were 0.7 eV too high on average, and Al₂O₃'s and HfO₂'s on silicon 0.9 to 2.3 eV too high. Nine of the alloy channels weren't compared, SiGe among them. The channel's gap, which the barrier for electrons subtracts, is unchecked, as are the density, the permittivity and the bonds.", "properties": {}}, "caveats": ["The potential feels no long-range field, and it sets where the ions near the interface end up, and so the interface's dipole. Melting eight pairs again in r²SCAN moved their mean barriers by up to 0.7 eV, and the standard errors leave that out.", "A stack has a gap if r²SCAN gives it over 0.3 eV at its one k-point. The others are averaged in, and the mean is unsound if they are the majority.", "By our own rule, a cell is partly crystallised if its cations' strongest Bragg peak is over half a perfect crystal's. Glassy ones have 0.15 to 0.4 of it, and some lie between.", "The hybrid's gaps of these glasses can miss those of real films by about 2 eV either way. Silica's is 9.9 eV against a measured 8.9 (Afanas'ev and Stesmans, 2000)."], "this_stack": {"electron_barrier_ev": 1.597, "hole_barrier_ev": 3.31, "r2scan_gap_at_one_k_point_ev": 2.15}, "mean_of_all_stacks": {"electron_barrier_ev": 1.579, "hole_barrier_ev": 3.327, "percent_with_a_gap": 100.0}, "partly_crystallised": false, "strongest_bragg_peak_of_the_cations": 0.228, "mean_atom_of_the_channel_faces": {"bonds_to_insulator_anions": 2.0, "bonds_to_insulator_cations": 0.125, "bonds_along_the_face": 0.0, "share_with_under_four_bonds": 0.125}, "largest_force_left_ev_angstrom": 0.056, "quench_ps": 13.8, "structure_from_learned_potential": {"lattice_angstrom": [[11.347, 0.0, 0.0], [0.0, 11.347, 0.0], [0.0, 0.0, 31.083]], "sites_fractional": [["Al", 0.96, 0.0054, 0.4678], ["Ga", 0.2883, 0.2835, 0.452], ["Al", 0.0358, 0.4978, 0.4548], ["Ga", 0.2329, 0.7278, 0.4583], ["Al", 0.5203, 0.0553, 0.4713], ["Ga", 0.7239, 0.2271, 0.4392], ["Al", 0.4891, 0.4977, 0.4575], ["Ga", 0.7724, 0.7821, 0.4459], ["As", 0.1406, 0.376, 0.4049], ["As", 0.3885, 0.1285, 0.4133], ["As", 0.1183, 0.886, 0.4206], ["As", 0.3828, 0.6361, 0.411], ["As", 0.6242, 0.391, 0.4089], ["As", 0.884, 0.1244, 0.4075], ["As", 0.6161, 0.8948, 0.4134], ["As", 0.8887, 0.6239, 0.4128], ["Al", 0.0066, 0.2537, 0.3634], ["Ga", 0.2495, 0.0001, 0.3698], ["Al", 0.007, 0.7567, 0.3675], ["Ga", 0.2609, 0.5096, 0.3635], ["Al", 0.5027, 0.2539, 0.3645], ["Ga", 0.7477, 0.9996, 0.3644], ["Al", 0.507, 0.7601, 0.366], ["Ga", 0.7586, 0.5096, 0.365], ["As", 0.1246, 0.125, 0.3194], ["As", 0.3754, 0.375, 0.3194], ["As", 0.1246, 0.625, 0.3194], ["As", 0.3754, 0.875, 0.3194], ["As", 0.6246, 0.125, 0.3194], ["As", 0.8754, 0.375, 0.3194], ["As", 0.6246, 0.625, 0.3194], ["As", 0.8754, 0.875, 0.3194], ["Al", 0.0, 0.0, 0.2738], ["Ga", 0.25, 0.25, 0.2738], ["Al", 0.0, 0.5, 0.2738], ["Ga", 0.25, 0.75, 0.2738], ["Al", 0.5, 0.0, 0.2738], ["Ga", 0.75, 0.25, 0.2738], ["Al", 0.5, 0.5, 0.2738], ["Ga", 0.75, 0.75, 0.2738], ["As", 0.1246, 0.375, 0.2282], ["As", 0.3754, 0.125, 0.2282], ["As", 0.1246, 0.875, 0.2282], ["As", 0.3754, 0.625, 0.2282], ["As", 0.6246, 0.375, 0.2282], ["As", 0.8754, 0.125, 0.2282], ["As", 0.6246, 0.875, 0.2282], ["As", 0.8754, 0.625, 0.2282], ["Al", 0.0, 0.25, 0.1825], ["Ga", 0.25, 0.0, 0.1825], ["Al", 0.0, 0.75, 0.1825], ["Ga", 0.25, 0.5, 0.1825], ["Al", 0.5, 0.25, 0.1825], ["Ga", 0.75, 0.0, 0.1825], ["Al", 0.5, 0.75, 0.1825], ["Ga", 0.75, 0.5, 0.1825], ["As", 0.1246, 0.125, 0.1369], ["As", 0.3754, 0.375, 0.1369], ["As", 0.1246, 0.625, 0.1369], ["As", 0.3754, 0.875, 0.1369], ["As", 0.6246, 0.125, 0.1369], ["As", 0.8754, 0.375, 0.1369], ["As", 0.6246, 0.625, 0.1369], ["As", 0.8754, 0.875, 0.1369], ["Al", 0.999, 0.9975, 0.0885], ["Ga", 0.2526, 0.2437, 0.0919], ["Al", 0.9999, 0.4995, 0.0903], ["Ga", 0.2505, 0.7468, 0.0894], ["Al", 0.4971, 0.9992, 0.0897], ["Ga", 0.7495, 0.2553, 0.0882], ["Al", 0.5051, 0.4963, 0.0919], ["Ga", 0.7476, 0.7528, 0.091], ["As", 0.1263, 0.3643, 0.0462], ["As", 0.3717, 0.1213, 0.0429], ["As", 0.1127, 0.8566, 0.0415], ["As", 0.3852, 0.6209, 0.0462], ["As", 0.6129, 0.3705, 0.0431], ["As", 0.8818, 0.1316, 0.0409], ["As", 0.6183, 0.8714, 0.0427], ["As", 0.8716, 0.6288, 0.0453], ["Al", 0.0401, 0.2229, 0.9934], ["Ga", 0.2317, 0.9972, 0.0035], ["Al", 0.9656, 0.7565, 0.9897], ["Ga", 0.2838, 0.4645, 0.0068], ["Al", 0.4851, 0.2439, 0.9898], ["Ga", 0.7188, 0.0329, 0.005], ["Al", 0.5233, 0.7167, 0.996], ["Ga", 0.7298, 0.5134, 0.0031], ["O", 0.3887, 0.5273, 0.9089], ["Al", 0.3158, 0.9383, 0.8369], ["Hf", 0.5522, 0.4328, 0.716], ["O", 0.7675, 0.6514, 0.6644], ["O", 0.7168, 0.3512, 0.7437], ["O", 0.6577, 0.1393, 0.7027], ["Hf", 0.563, 0.8553, 0.8435], ["Al", 0.2416, 0.5688, 0.9164], ["O", 0.1217, 0.5563, 0.7796], ["O", 0.5924, 0.026, 0.8764], ["O", 0.1216, 0.9443, 0.6624], ["O", 0.1048, 0.1577, 0.7267], ["O", 0.5834, 0.4355, 0.9153], ["Hf", 0.7644, 0.0051, 0.6796], ["O", 0.9788, 0.6539, 0.9492], ["Al", 0.7929, 0.3637, 0.7939], ["Hf", 0.7767, 0.268, 0.6878], ["Hf", 0.1822, 0.6157, 0.5449], ["Hf", 0.8019, 0.8927, 0.9108], ["O", 0.6825, 0.3796, 0.8345], ["O", 0.0903, 0.24, 0.6437], ["O", 0.0298, 0.3043, 0.9462], ["O", 0.4059, 0.8746, 0.8767], ["O", 0.6684, 0.4102, 0.6642], ["Hf", 0.7741, 0.8574, 0.5422], ["Al", 0.6109, 0.122, 0.9256], ["O", 0.2521, 0.6677, 0.6866], ["Hf", 0.57, 0.6145, 0.9055], ["Hf", 0.3968, 0.6553, 0.6404], ["O", 0.2704, 0.0739, 0.8554], ["O", 0.268, 0.9454, 0.9453], ["O", 0.3029, 0.1017, 0.6692], ["O", 0.0024, 0.6986, 0.6346], ["O", 0.379, 0.4042, 0.4775], ["Hf", 0.4096, 0.9621, 0.6738], ["O", 0.5202, 0.6628, 0.8452], ["O", 0.9158, 0.918, 0.693], ["Al", 0.9852, 0.0346, 0.8453], ["O", 0.8617, 0.8919, 0.4818], ["O", 0.1301, 0.3288, 0.8307], ["O", 0.7984, 0.2836, 0.5535], ["Hf", 0.4161, 0.4312, 0.5461], ["Hf", 0.1761, 0.0906, 0.6223], ["O", 0.9, 0.4775, 0.8089], ["O", 0.1277, 0.1051, 0.9749], ["O", 0.9886, 0.114, 0.507], ["O", 0.697, 0.7419, 0.4972], ["O", 0.6058, 0.8389, 0.5725], ["Hf", 0.284, 0.8093, 0.758], ["O", 0.1291, 0.4774, 0.8964], ["O", 0.0092, 0.5827, 0.5506], ["O", 0.2943, 0.027, 0.5775], ["Hf", 0.0703, 0.9719, 0.7265], ["O", 0.6429, 0.14, 0.4749], ["O", 0.4833, 0.2186, 0.931], ["Hf", 0.2669, 0.5354, 0.7302], ["Hf", 0.0661, 0.3565, 0.6904], ["O", 0.103, 0.7918, 0.7428], ["O", 0.4263, 0.8298, 0.7177], ["Al", 0.0729, 0.2441, 0.5107], ["Hf", 0.9735, 0.8773, 0.6305], ["O", 0.2248, 0.2483, 0.8998], ["Hf", 0.7009, 0.1123, 0.8343], ["O", 0.415, 0.5186, 0.6906], ["O", 0.9926, 0.336, 0.7544], ["Al", 0.5153, 0.6224, 0.7877], ["Al", 0.3348, 0.1599, 0.5462], ["O", 0.8619, 0.5036, 0.602], ["O", 0.2365, 0.4477, 0.554], ["O", 0.0134, 0.0308, 0.5976], ["O", 0.4482, 0.034, 0.5203], ["O", 0.1302, 0.4569, 0.6363], ["O", 0.0026, 0.3769, 0.4894], ["O", 0.6389, 0.9763, 0.7979], ["O", 0.373, 0.8403, 0.6252], ["O", 0.9831, 0.6941, 0.8551], ["Al", 0.0266, 0.652, 0.7463], ["O", 0.8432, 0.2134, 0.8037], ["Al", 0.8917, 0.5697, 0.8571], ["O", 0.5951, 0.7674, 0.7806], ["O", 0.6306, 0.623, 0.9723], ["O", 0.2102, 0.8302, 0.8212], ["O", 0.2498, 0.2315, 0.5889], ["O", 0.7142, 0.212, 0.8941], ["Al", 0.1298, 0.6129, 0.6503], ["O", 0.7466, 0.6747, 0.5747], ["O", 0.5568, 0.7145, 0.6507], ["O", 0.2253, 0.2124, 0.5027], ["Al", 0.9619, 0.1809, 0.7635], ["O", 0.462, 0.2784, 0.7206], ["O", 0.6673, 0.7899, 0.8922], ["O", 0.2196, 0.7229, 0.9021], ["O", 0.3156, 0.2098, 0.7901], ["O", 0.0695, 0.9318, 0.8781], ["O", 0.9272, 0.4305, 0.8873], ["O", 0.7474, 0.57, 0.8817], ["O", 0.5768, 0.2045, 0.7972], ["O", 0.0045, 0.0401, 0.7884], ["Al", 0.0502, 0.4251, 0.7969], ["O", 0.2295, 0.3613, 0.7205], ["O", 0.8205, 0.4396, 0.9603], ["Hf", 0.7241, 0.7167, 0.7239], ["Al", 0.5402, 0.9059, 0.7545], ["Hf", 0.8756, 0.1417, 0.5748], ["Al", 0.3354, 0.8196, 0.9225], ["Al", 0.7932, 0.5017, 0.6519], ["O", 0.4706, 0.0426, 0.7317], ["O", 0.134, 0.599, 0.4761], ["Hf", 0.7489, 0.3883, 0.9013], ["O", 0.8778, 0.14, 0.7169], ["O", 0.2235, 0.6574, 0.6055], ["O", 0.2802, 0.7356, 0.5151], ["O", 0.4162, 0.3257, 0.8576], ["O", 0.6662, 0.8897, 0.7138], ["Hf", 0.4587, 0.9352, 0.5786], ["O", 0.2435, 0.9796, 0.7408], ["Al", 0.6768, 0.7531, 0.6201], ["O", 0.6195, 0.5862, 0.7402], ["O", 0.8986, 0.8675, 0.961], ["O", 0.524, 0.0134, 0.6298], ["O", 0.1844, 0.5425, 0.969], ["Al", 0.5526, 0.1681, 0.7425], ["Hf", 0.2864, 0.1831, 0.7313], ["O", 0.7864, 0.5092, 0.5079], ["O", 0.8767, 0.6833, 0.7485], ["Al", 0.1093, 0.7807, 0.8635], ["O", 0.8382, 0.9956, 0.858], ["O", 0.7185, 0.0069, 0.9443], ["O", 0.9283, 0.8068, 0.5693], ["O", 0.8943, 0.3992, 0.6763], ["O", 0.4476, 0.2674, 0.5495], ["O", 0.493, 0.4578, 0.7826], ["Al", 0.1521, 0.3472, 0.5965], ["O", 0.4175, 0.8995, 0.7967], ["O", 0.8043, 0.1466, 0.636], ["Al", 0.531, 0.3455, 0.8194], ["O", 0.3602, 0.6459, 0.77], ["Al", 0.0818, 0.319, 0.8872], ["O", 0.7797, 0.8798, 0.6295], ["Al", 0.9126, 0.6523, 0.5875], ["Hf", 0.894, 0.4224, 0.5439], ["Hf", 0.0077, 0.4872, 0.9473], ["O", 0.7724, 0.026, 0.5507], ["Al", 0.6804, 0.607, 0.5239], ["O", 0.0758, 0.5534, 0.7033], ["Al", 0.2811, 0.2423, 0.8437], ["O", 0.0276, 0.1557, 0.878], ["Hf", 0.1672, 0.0789, 0.9102], ["O", 0.0316, 0.2924, 0.5637], ["O", 0.3857, 0.3675, 0.9748], ["Al", 0.4331, 0.3682, 0.9156], ["O", 0.4521, 0.7424, 0.9462], ["O", 0.4424, 0.5399, 0.5953], ["O", 0.5432, 0.5364, 0.51], ["O", 0.6092, 0.1436, 0.9857]]}, "structure_after_r2scan": {"lattice_angstrom": [[11.347, 0.0, 0.0], [0.0, 11.347, 0.0], [0.0, 0.0, 31.083]], "sites_fractional": [["Al", 0.9554, 0.0051, 0.4684], ["Ga", 0.2817, 0.2822, 0.4526], ["Al", 0.0297, 0.4971, 0.4549], ["Ga", 0.2284, 0.7258, 0.4591], ["Al", 0.5123, 0.0562, 0.4731], ["Ga", 0.7202, 0.227, 0.4423], ["Al", 0.484, 0.4967, 0.4579], ["Ga", 0.768, 0.7801, 0.4465], ["As", 0.137, 0.3755, 0.4054], ["As", 0.3844, 0.1289, 0.4139], ["As", 0.1154, 0.8846, 0.4214], ["As", 0.3786, 0.6359, 0.4118], ["As", 0.6222, 0.3898, 0.4103], ["As", 0.8784, 0.1249, 0.4086], ["As", 0.6134, 0.894, 0.4141], ["As", 0.8845, 0.6234, 0.4134], ["Al", 0.0037, 0.2517, 0.3639], ["Ga", 0.2473, 0.9984, 0.3698], ["Al", 0.0052, 0.7554, 0.3679], ["Ga", 0.2594, 0.5084, 0.3638], ["Al", 0.5019, 0.2529, 0.3651], ["Ga", 0.7453, 0.9985, 0.3647], ["Al", 0.5055, 0.7584, 0.3662], ["Ga", 0.7562, 0.5076, 0.3651], ["As", 0.1246, 0.125, 0.3194], ["As", 0.3754, 0.375, 0.3194], ["As", 0.1246, 0.625, 0.3194], ["As", 0.3754, 0.875, 0.3194], ["As", 0.6246, 0.125, 0.3194], ["As", 0.8754, 0.375, 0.3194], ["As", 0.6246, 0.625, 0.3194], ["As", 0.8754, 0.875, 0.3194], ["Al", 0.0, 0.0, 0.2738], ["Ga", 0.25, 0.25, 0.2738], ["Al", 0.0, 0.5, 0.2738], ["Ga", 0.25, 0.75, 0.2738], ["Al", 0.5, 0.0, 0.2738], ["Ga", 0.75, 0.25, 0.2738], ["Al", 0.5, 0.5, 0.2738], ["Ga", 0.75, 0.75, 0.2738], ["As", 0.1246, 0.375, 0.2282], ["As", 0.3754, 0.125, 0.2282], ["As", 0.1246, 0.875, 0.2282], ["As", 0.3754, 0.625, 0.2282], ["As", 0.6246, 0.375, 0.2282], ["As", 0.8754, 0.125, 0.2282], ["As", 0.6246, 0.875, 0.2282], ["As", 0.8754, 0.625, 0.2282], ["Al", 0.0, 0.25, 0.1825], ["Ga", 0.25, 0.0, 0.1825], ["Al", 0.0, 0.75, 0.1825], ["Ga", 0.25, 0.5, 0.1825], ["Al", 0.5, 0.25, 0.1825], ["Ga", 0.75, 0.0, 0.1825], ["Al", 0.5, 0.75, 0.1825], ["Ga", 0.75, 0.5, 0.1825], ["As", 0.1246, 0.125, 0.1369], ["As", 0.3754, 0.375, 0.1369], ["As", 0.1246, 0.625, 0.1369], ["As", 0.3754, 0.875, 0.1369], ["As", 0.6246, 0.125, 0.1369], ["As", 0.8754, 0.375, 0.1369], ["As", 0.6246, 0.625, 0.1369], ["As", 0.8754, 0.875, 0.1369], ["Al", 0.9994, 0.9969, 0.0887], ["Ga", 0.2537, 0.2422, 0.0922], ["Al", 0.0006, 0.4987, 0.0902], ["Ga", 0.2509, 0.7461, 0.0901], ["Al", 0.4982, 0.9975, 0.0898], ["Ga", 0.7502, 0.2539, 0.0888], ["Al", 0.5054, 0.4958, 0.0918], ["Ga", 0.7478, 0.7519, 0.0916], ["As", 0.1263, 0.3625, 0.0465], ["As", 0.3717, 0.1189, 0.043], ["As", 0.1119, 0.8538, 0.0423], ["As", 0.3836, 0.6197, 0.0463], ["As", 0.6133, 0.3674, 0.0434], ["As", 0.8817, 0.1305, 0.0412], ["As", 0.6186, 0.8682, 0.0427], ["As", 0.8709, 0.6272, 0.046], ["Al", 0.0395, 0.2206, 0.9943], ["Ga", 0.231, 0.9941, 0.0043], ["Al", 0.9655, 0.7533, 0.9909], ["Ga", 0.2849, 0.4612, 0.0069], ["Al", 0.4857, 0.2403, 0.9901], ["Ga", 0.7189, 0.0302, 0.0059], ["Al", 0.5234, 0.7126, 0.9965], ["Ga", 0.731, 0.51, 0.0036], ["O", 0.3888, 0.5202, 0.9091], ["Al", 0.3153, 0.9329, 0.8387], ["Hf", 0.5479, 0.4283, 0.7174], ["O", 0.76, 0.6501, 0.6669], ["O", 0.7113, 0.3465, 0.7444], ["O", 0.6513, 0.1362, 0.7038], ["Hf", 0.5617, 0.8491, 0.845], ["Al", 0.2419, 0.5626, 0.916], ["O", 0.1183, 0.5466, 0.7804], ["O", 0.5905, 0.0203, 0.8776], ["O", 0.1186, 0.9373, 0.6625], ["O", 0.101, 0.1432, 0.7293], ["O", 0.5839, 0.4286, 0.9166], ["Hf", 0.7609, 0.0036, 0.6819], ["O", 0.9797, 0.6497, 0.9508], ["Al", 0.7891, 0.355, 0.7941], ["Hf", 0.7676, 0.2645, 0.687], ["Hf", 0.1742, 0.6142, 0.5453], ["Hf", 0.8004, 0.8874, 0.9122], ["O", 0.681, 0.3691, 0.8355], ["O", 0.082, 0.2412, 0.6453], ["O", 0.0285, 0.3003, 0.9469], ["O", 0.4051, 0.8689, 0.8781], ["O", 0.6596, 0.4079, 0.6648], ["Hf", 0.7679, 0.8575, 0.5417], ["Al", 0.6099, 0.1163, 0.9266], ["O", 0.2461, 0.6637, 0.6873], ["Hf", 0.5696, 0.6075, 0.9064], ["Hf", 0.3903, 0.649, 0.6408], ["O", 0.269, 0.0676, 0.857], ["O", 0.2669, 0.9402, 0.9463], ["O", 0.2939, 0.1028, 0.671], ["O", 0.9952, 0.6976, 0.6355], ["O", 0.3731, 0.4034, 0.4778], ["Hf", 0.3904, 0.9528, 0.6779], ["O", 0.5186, 0.6569, 0.8462], ["O", 0.9144, 0.917, 0.6947], ["Al", 0.9822, 0.0278, 0.8462], ["O", 0.8575, 0.8905, 0.4822], ["O", 0.1278, 0.3201, 0.8312], ["O", 0.7909, 0.2848, 0.5554], ["Hf", 0.4083, 0.4275, 0.5458], ["Hf", 0.168, 0.0917, 0.6242], ["O", 0.8969, 0.4681, 0.809], ["O", 0.1269, 0.1022, 0.9762], ["O", 0.9816, 0.114, 0.5081], ["O", 0.6889, 0.7416, 0.4975], ["O", 0.5998, 0.8457, 0.5736], ["Hf", 0.284, 0.8005, 0.761], ["O", 0.1295, 0.4708, 0.8963], ["O", 0.0012, 0.5833, 0.5516], ["O", 0.2847, 0.026, 0.5795], ["Hf", 0.0702, 0.9598, 0.7278], ["O", 0.6362, 0.1388, 0.477], ["O", 0.4824, 0.2126, 0.9317], ["Hf", 0.2616, 0.5318, 0.7303], ["Hf", 0.0549, 0.3614, 0.6899], ["O", 0.1011, 0.7822, 0.7464], ["O", 0.4272, 0.8191, 0.7199], ["Al", 0.0655, 0.2449, 0.5112], ["Hf", 0.9676, 0.8769, 0.6314], ["O", 0.2225, 0.2418, 0.9007], ["Hf", 0.6987, 0.1062, 0.8351], ["O", 0.4092, 0.5131, 0.6916], ["O", 0.9918, 0.328, 0.7543], ["Al", 0.5129, 0.6152, 0.789], ["Al", 0.3262, 0.1566, 0.5471], ["O", 0.8521, 0.5045, 0.6029], ["O", 0.2282, 0.4457, 0.5541], ["O", 0.0053, 0.0319, 0.5999], ["O", 0.4373, 0.0357, 0.5219], ["O", 0.1227, 0.4574, 0.6365], ["O", 0.9945, 0.3774, 0.49], ["O", 0.6366, 0.9697, 0.7994], ["O", 0.3627, 0.835, 0.6269], ["O", 0.9836, 0.6847, 0.8554], ["Al", 0.0222, 0.6451, 0.7492], ["O", 0.8409, 0.2057, 0.8038], ["Al", 0.8896, 0.5617, 0.8569], ["O", 0.593, 0.7609, 0.7821], ["O", 0.6303, 0.6185, 0.9731], ["O", 0.209, 0.8257, 0.8232], ["O", 0.2401, 0.2299, 0.5896], ["O", 0.7133, 0.2051, 0.8952], ["Al", 0.1228, 0.6133, 0.6508], ["O", 0.7383, 0.6773, 0.5755], ["O", 0.5491, 0.7098, 0.6486], ["O", 0.218, 0.2113, 0.5035], ["Al", 0.9597, 0.1721, 0.7631], ["O", 0.4553, 0.2741, 0.7222], ["O", 0.6665, 0.784, 0.8935], ["O", 0.2189, 0.7174, 0.903], ["O", 0.3095, 0.1995, 0.7905], ["O", 0.0661, 0.9251, 0.8796], ["O", 0.9269, 0.4243, 0.8875], ["O", 0.7458, 0.5617, 0.8816], ["O", 0.5727, 0.1972, 0.7978], ["O", 0.0002, 0.0304, 0.7892], ["Al", 0.0472, 0.4153, 0.7975], ["O", 0.2207, 0.3587, 0.7204], ["O", 0.8212, 0.4356, 0.9609], ["Hf", 0.7215, 0.7129, 0.7267], ["Al", 0.539, 0.8995, 0.7555], ["Hf", 0.869, 0.1422, 0.5754], ["Al", 0.3343, 0.8138, 0.9237], ["Al", 0.7827, 0.5017, 0.6527], ["O", 0.4688, 0.0334, 0.7326], ["O", 0.1278, 0.598, 0.4768], ["Hf", 0.7492, 0.3812, 0.9025], ["O", 0.8707, 0.1404, 0.717], ["O", 0.2167, 0.6546, 0.6061], ["O", 0.2747, 0.733, 0.5163], ["O", 0.4142, 0.3176, 0.8583], ["O", 0.6667, 0.8851, 0.7164], ["Hf", 0.4481, 0.935, 0.5821], ["O", 0.2466, 0.9615, 0.7358], ["Al", 0.6686, 0.7579, 0.6202], ["O", 0.6143, 0.5817, 0.741], ["O", 0.8967, 0.8637, 0.9625], ["O", 0.5069, 0.0096, 0.6342], ["O", 0.1854, 0.5372, 0.9687], ["Al", 0.5452, 0.1616, 0.7432], ["Hf", 0.2787, 0.1882, 0.7309], ["O", 0.7781, 0.5104, 0.5093], ["O", 0.873, 0.6784, 0.7519], ["Al", 0.107, 0.7745, 0.865], ["O", 0.8354, 0.9896, 0.8593], ["O", 0.7154, 0.0001, 0.9456], ["O", 0.92, 0.8074, 0.5706], ["O", 0.8841, 0.3998, 0.6774], ["O", 0.439, 0.2649, 0.5513], ["O", 0.4929, 0.4511, 0.7843], ["Al", 0.1457, 0.3482, 0.5964], ["O", 0.4148, 0.8938, 0.798], ["O", 0.7963, 0.1438, 0.6366], ["Al", 0.5297, 0.3377, 0.8205], ["O", 0.3573, 0.6359, 0.7711], ["Al", 0.0795, 0.3124, 0.8878], ["O", 0.7734, 0.879, 0.6322], ["Al", 0.9045, 0.6526, 0.5884], ["Hf", 0.8862, 0.4232, 0.5446], ["Hf", 0.0096, 0.4835, 0.9472], ["O", 0.7688, 0.0253, 0.5514], ["Al", 0.6714, 0.608, 0.5248], ["O", 0.0685, 0.5522, 0.7041], ["Al", 0.2788, 0.2338, 0.8445], ["O", 0.025, 0.1491, 0.8789], ["Hf", 0.1647, 0.0735, 0.9115], ["O", 0.0243, 0.2934, 0.5644], ["O", 0.3871, 0.3631, 0.9754], ["Al", 0.433, 0.3619, 0.9162], ["O", 0.4512, 0.7364, 0.9471], ["O", 0.4328, 0.5344, 0.5956], ["O", 0.5355, 0.5364, 0.5107], ["O", 0.6111, 0.1424, 0.9865]]}, "definitions": "The barrier for holes is the channel's valence edge less the insulator's, and that for electrons is the insulator's conduction edge less the channel's. By our own rule, the glass's valence edge passes over one filled level for every 20 anions, which in oxides usually puts it 0.2 to 0.7 eV under the highest, and with nitrogen can put it further. Its conduction edge passes over up to as many empty levels that are spread over fewer than ten atoms.", "run_times": ["r²SCAN and HSE06 on the channel's crystal in our DFT code (8 atoms): 41 s on 16 vCPUs (AMD EPYC).", "melt, quench and vibrations of the glass with PET-MAD, 6 runs (110 atoms): 1,183 to 3,055 s each on 4 vCPUs (AMD EPYC, Intel Xeon).", "r²SCAN relaxation of the glass in our DFT code, 6 runs (110 atoms): 103 to 421 s each on 16 vCPUs (AMD EPYC, Intel Xeon).", "levels of the glass in our DFT code, once with HSE06 and twice with dielectric-dependent PBE0, 6 runs (110 atoms): 289 to 497 s each on 16 vCPUs (AMD EPYC).", "melt and quench of the insulator on the channel with PET-MAD, 10 runs (243 atoms): 685 to 2,517 s each on 16 vCPUs (AMD EPYC, Intel Xeon).", "r²SCAN relaxation of the stack in our DFT code, 10 runs (243 atoms): 217 to 329 s each on 16 vCPUs (AMD EPYC)."]}